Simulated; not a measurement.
{"formula": "Ti3NbFe", "space_group": "C2/m", "property": "relaxed structure and formation energy", "method": {"name": "r²SCAN", "program": "dft", "known_error": "On magnetic metals in our tests, it missed measured formation enthalpies by 0.08 eV per atom and volumes by 2% on average. Its competing phases and elements may have used any of our builds. Put on one zero, their energies agreed within 0.13 meV per atom in nine of ten, but about one magnetic run in fifty ended in another state."}, "notes": ["A learned potential took the relaxation's first steps, and DFT finished it. No distortion of lower symmetry was looked for, except any that an order of spins or orbitals brings, so the crystal may be unstable against one.", "The hull is built from a list of measured and predicted phases of these elements, in the same method. Most of those were relaxed by a learned potential and then loosely by DFT, which in a few left the potential's cell as it was.", "In our tests the cohesive energies of 22 transition metals missed by 0.4 eV per atom on average, and a compound carries its elements' errors in proportion.", "The states at the Fermi level are averaged over about 0.1 eV.", "A label such as Ti1 counts that element's sites, in the structure's order.", "The formation energy is relative to ω-Ti (lower in r²SCAN than its usual form), bcc Nb and ferromagnetic bcc Fe.", "Our list of phases has no other structure of this formula, so none was compared.", "r²SCAN puts the magnetic metals Cr, Fe and Co too low in energy beside many of their compounds, so one that has been made can seem unstable, most of all where that element is among its competing phases. In our tests, the formation energies of CoSb, Co₂P, Zr₂Co, HfCo₂, FeGe, FeSi and Cr₃Si lay about 0.1 to 0.2 eV per atom above measured ones, but those of Pt's alloys with Cr or Fe (CrPt₃, FePt, FePt₃ and Fe₃Pt) lay about as far below.", "r²SCAN can give a metal moments that are too large, or that the real one lacks, and can choose the wrong order."], "structure": {"cell": {"a": 12.592, "b": 5.382, "c": 4.98, "beta": 108.1}, "sites": [["Ti", "4i", 0.202, 0, 0.4248], ["Ti", "8j", 0.1392, 0.2536, 0.863], ["Nb", "4i", 0.4311, 0, 0.6901], ["Fe", "2a", 0, 0, 0], ["Fe", "2c", 0, 0, 0.5]], "relaxed_in": "r²SCAN", "before_relaxation": {"source": "a calculated one from the Alexandria database", "space_group": "C2/m", "cell": {"a": 12.093, "b": 5.376, "c": 5.161, "beta": 107.14}, "sites": [["Ti", "4i", 0.192, 0, 0.3949], ["Ti", "8j", 0.1368, 0.2506, 0.8447], ["Nb", "4i", 0.4261, 0, 0.6961], ["Fe", "2a", 0, 0, 0], ["Fe", "2c", 0, 0, 0.5]]}}, "values": {"formation_energy_eV_per_atom": 0.001, "energy_above_hull_meV_per_atom": 92, "cohesive_energy_eV_per_atom": 5.03, "band_gap_eV": 0.0, "states_at_fermi_level_per_eV_per_atom": 0.76, "unenhanced_sommerfeld_coefficient_mJ_per_K2_per_mol_of_atoms": 1.79, "density_g_per_cm3": 6.05, "volume_Å3_per_atom": 16.04, "magnetic_order": "antiferromagnetic", "kind_of_order_is_decided_in_this_method": true, "net_moment_μB_per_formula_unit": 0.0, "dimensions_of_bonding": 3, "is_polar": false, "nearest_neighbours_Å": {"Ti–Fe": 2.48, "Fe–Fe": 2.49, "Ti–Nb": 2.77}, "neighbours": {"Ti1": "2 Fe at 2.68 and 2.76 Å, 3 Nb (1 at 2.77 and 2 at 3.13 Å) and 8 Ti at 2.88 to 3.10 Å", "Ti2": "2 Fe at 2.48 and 2.50 Å, 6 Ti at 2.65 to 3.10 Å and 3 Nb (1 at 2.82, 1 at 2.93 and 1 at 2.95 Å)", "Nb": "9 Ti at 2.77 to 3.13 Å, 2 Nb at 2.94 and 3.04 Å and 4 Fe (2 at 3.07 and 2 at 3.09 Å)", "Fe1": "6 Ti (4 at 2.48 and 2 at 2.76 Å), 2 Fe at 2.49 Å and 4 Nb at 3.09 Å [icosahedron]", "Fe2": "2 Fe at 2.49 Å, 6 Ti (4 at 2.50 and 2 at 2.68 Å) and 4 Nb at 3.07 Å [icosahedron]"}, "lowest_mixture_of_other_formulas": [{"formula": "TiFe", "space_group": "Pm-3m", "share_of_atoms": 0.4, "formation_energy_eV_per_atom": -0.228, "structure_is_from": "the Materials Project"}, {"formula": "Ti", "share_of_atoms": 0.4}, {"formula": "Nb", "share_of_atoms": 0.2}], "energy_above_that_mixture_meV_per_atom": 92}, "run_times": {"relaxation_and_ground_state": ["The learned potential PET-OMat, first guess at the structure, which DFT may not use (10 atoms): 11 s on 4 vCPUs (AMD EPYC).", "r²SCAN single point, 2 runs (10 atoms): 17 s (60 k-points, spin-polarised) and 20 s (336 k-points, light settings) on 4 vCPUs (Intel Xeon).", "r²SCAN single point, 18 runs (spin-polarised): from 10 s (10 atoms, 300 k-points, light settings) to 2.1 min (20 atoms, 128 k-points, light settings) on 16 vCPUs, summing to 16 min.", "r²SCAN relaxation, 4 runs: from 25 s (10 atoms, 240 k-points, spin-polarised, 2 steps) to 65 s (10 atoms, 240 k-points, spin-polarised, 11 steps) on 16 vCPUs, summing to 2.5 min.", "r²SCAN single point, 4 runs (10 atoms, spin-polarised, light settings): from 38 s (256 k-points) to 6.0 min (240 k-points) on 16 vCPUs (Intel Xeon), summing to 8.5 min.", "r²SCAN single point with band energies (20 atoms, 288 k-points, bands at 190 k-points, spin-polarised): 2.1 min on 16 vCPUs (Intel Xeon).", "Together these used 7.7 vCPU-hours."]}}